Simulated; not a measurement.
{"formula": "Li2PbO3", "space_group": "C2/c", "property": "large polarons", "method": {"name": "r²SCAN, by Fröhlich's model and Feynman's solution of it, from the band masses, the Born charges and the vibrations at Γ", "program": "dft", "known_error": "In our tests on six simple semiconductors and halides, the electrons' coupling lay within 20% of the value that follows from measurements in five (listed by Devreese, arXiv:cond-mat/0004497) and was half of it in CuCl (whose measured phonon we took from memory), and holes, edges of d or f bands and compounds of Pb, Bi or Po weren't tested."}, "notes": ["Spin–orbit coupling is left out. Where an edge is made of the levels of Pb, other than s levels, it can change that carrier's mass severalfold, and the other values change with the mass.", "Masses are in electron masses, at the polar phonons' energy from each band edge, and α is the Fröhlich coupling. The model leaves out short-range forces, which can trap a carrier whatever its α.", "Here k is in the reciprocal vectors of the cell that is given.", "The remaining notes are on the crystal's structure and ground state.", "The gap in r²SCAN is typically 20 to 30% too narrow, by our tests."], "structure": {"cell": {"a": 5.478, "b": 9.491, "c": 10.162, "beta": 100.23}, "sites": [["Li", "4c", 0.25, 0.25, 0], ["Li", "4e", 0, 0.5849, 0.25], ["Li", "8f", 0.2286, 0.4245, 0.4988], ["Pb", "4e", 0, 0.2488, 0.25], ["Pb", "4e", 0, 0.9162, 0.25], ["O", "8f", 0.121, 0.0819, 0.1287], ["O", "8f", 0.1292, 0.4109, 0.1249], ["O", "8f", 0.131, 0.2463, 0.6285]], "relaxed_in": "r²SCAN", "starting_structure": "a calculated one from the Open Quantum Materials Database"}, "values": {"electron_frohlich_coupling": 2.11, "electron_polaron_binding_meV": 124, "electron_polaron_mass_m_e": 0.63, "hole_frohlich_coupling": null, "hole_polaron_binding_meV": null, "hole_polaron_mass_m_e": null, "mean_longitudinal_polar_phonon_meV": 57}, "ground_state": {"method": "r²SCAN", "program": "dft", "energy_above_hull_meV_per_atom": 9, "magnetic_order": "none"}, "notes_on_the_results": {"notes": ["ε∞ is 4.25 and ε₀ is 39.0, and 1/ε∞ − 1/ε₀, as a mean over directions, is 0.209. The longitudinal polar modes that screen most lie between 28 and 73 meV.", "Electrons, at Γ: the conductivity mass is 0.42, and α uses ⟨√m⟩² = 0.40. Summed over the polar modes, α is 2.11, and with a mean phonon of 57 meV the length √(ħ/2mω) is 12.9 Å. The polaron is bound by 124 meV, and its mass is 0.63.", "Holes, at the zone-boundary point k = (0, 1, 0): the conductivity mass is 2.2, and α uses ⟨√m⟩² = 3.5, over 3 bands. Summed over the polar modes, α is 6.16, and with a mean phonon of 57 meV the length √(ħ/2mω) is 4.4 Å. The polaron is bound by 394 meV, and its mass is 30. With the band's anisotropy, the coupling adds to the polaron's mass, to first order, as α = 7.90 would in a round band. The bands' mixing, which is left out, would make the polaron heavier. By direction and band, the masses run from about 0.61 to 35 or more, so one mass stands for them only roughly. The polaron's binding and mass are unsure, since so strongly coupled a carrier may well trap itself and hop, which a large polaron's model doesn't describe. The conductivity mass and the polaron's mass are unsure, since they depend on how the band is interpolated and averaged between the calculated directions. None of these numbers for the holes counts as a value, since in r²SCAN another valley at a point near k = (0.38, 0.6, 0.33), or a flat stretch of the band, lies within 0.05 eV of their edge, and the model leaves that out.", "Each band within 0.12 eV of an edge is calculated out to 0.4 Å⁻¹ from it, and interpolated smoothly between the calculated directions. The conductivity mass is from the carriers' mean squared speed in those bands, by Boltzmann's weights. Their kT is set to two fifths of the phonons' energy, so that a parabolic band's current would be carried at that energy.", "For the coupling and the range of masses, a band is taken as a parabola in each direction, which understates α and the polaron's mass where it flattens further out. Where it doesn't reach the phonons' energy, the parabola is fitted where it comes nearest to that, and is rough. In the coupling, a split-off band counts by its Boltzmann factor at 300 K, or is left out if it's over 0.04 eV away and flat in some direction. A polaron's mass is the conductivity mass times the factor that Feynman's whole solution gives for the ellipsoid that best fits its band.", "The remaining notes are on the crystal's structure and ground state.", "The crystal lies 9 meV per atom above another structure of this formula, one from the Materials Project in space group C2/c too but with its atoms arranged differently."]}, "run_times": {"this_property": ["r²SCAN DFPT Γ-point phonons, permittivity and Born charges with their ground state (24 atoms, 60 k-points, further k-points of its own for the field's response): 2.1 min on 16 vCPUs (Intel Xeon).", "r²SCAN DFPT Γ-point phonons with their ground state (24 atoms, 256 k-points): 2.1 min on 16 vCPUs (AMD EPYC).", "r²SCAN single point with band energies, 4 runs (24 atoms, 40 k-points): from 10 s (bands at 35 k-points) to 16 s (bands at 41 k-points) on 16 vCPUs (Intel Xeon), summing to 51 s.", "Together these used 82 vCPU-minutes."]}}